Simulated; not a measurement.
{"formula": "K2(ClF4)(HF2)", "space_group": "P-1", "property": "relaxed structure and formation energy", "method": {"name": "r²SCAN", "program": "dft", "known_error": "On oxides and halides in our tests, it missed measured formation enthalpies by 0.07 eV per atom and volumes by 1% on average. Its competing phases and elements may have used any of our builds. Put on one zero, their energies agreed within 0.13 meV per atom in nine of ten, but about one magnetic run in fifty ended in another state."}, "notes": ["A learned potential took the relaxation's first steps, and DFT finished it. No distortion of lower symmetry was looked for, except any that an order of spins or orbitals brings, so the crystal may be unstable against one.", "The hull is built from a list of measured and predicted phases of these elements, in the same method. Most of those were relaxed by a learned potential and then loosely by DFT, which in a few left the potential's cell as it was.", "A label such as F1 counts that element's sites, in the structure's order.", "The formation energy is relative to bcc K, H₂ molecules, Cl₂ molecules and F₂ molecules.", "Our list of phases has no other structure of this formula, so none was compared.", "The gap of a halide in r²SCAN is typically 25 to 35% too narrow, by our tests."], "caution": "Some of these results are doubtful; see the notes after them.", "structure": {"cell": {"a": 5.405, "b": 5.147, "c": 7.109, "alpha": 93.12, "beta": 110.97, "gamma": 121.22}, "sites": [["K", "2i", 0.4323, 0.711, 0.1894], ["H", "1a", 0, 0, 0], ["Cl", "1g", 0, 0.5, 0.5], ["F", "2i", 0.1155, 0.9047, 0.9398], ["F", "2i", 0.0668, 0.3574, 0.7291], ["F", "2i", 0.4295, 0.7197, 0.5764]], "relaxed_in": "r²SCAN", "before_relaxation": {"source": "a calculated one from the Alexandria database", "space_group": "P-1", "cell": {"a": 5.37, "b": 6.126, "c": 6.319, "alpha": 95.53, "beta": 112.46, "gamma": 113.98}, "sites": [["K", "2i", 0.472, 0.7834, 0.1946], ["H", "1a", 0, 0, 0], ["Cl", "1g", 0, 0.5, 0.5], ["F", "2i", 0.1048, 0.9197, 0.9063], ["F", "2i", 0.1205, 0.3998, 0.7696], ["F", "2i", 0.3992, 0.7284, 0.5947]]}}, "values": {"formation_energy_eV_per_atom": -1.873, "energy_above_hull_meV_per_atom": 25, "cohesive_energy_eV_per_atom": 2.93, "band_gap_eV": 4.22, "gap_is_direct": false, "least_direct_gap_eV": 4.29, "density_g_per_cm3": 2.52, "volume_Å3_per_atom": 15.06, "magnetic_order": "none", "dimensions_of_bonding": 3, "is_polar": false, "nearest_neighbours_Å": {"H–F": 1.14, "Cl–F": 1.81, "K–F": 2.62}, "neighbours": {"K": "9 F at 2.62 to 3.08 Å [1 more F at 3.60 Å]", "H": "2 F at 1.14 Å (180° apart)", "Cl": "4 F (2 at 1.81 and 2 at 1.82 Å)", "F1": "1 H at 1.14 Å and 3 K (1 at 2.62, 1 at 2.74 and 1 at 2.77 Å)", "F2": "1 Cl at 1.82 Å and 3 K (1 at 2.77, 1 at 2.81 and 1 at 2.99 Å)", "F3": "1 Cl at 1.81 Å and 3 K (1 at 2.75, 1 at 2.87 and 1 at 3.08 Å)"}, "shortest_distances_of_other_pairs_Å": {"K–K": 3.69}, "lowest_mixture_of_other_formulas": [{"formula": "KClF4", "space_group": "I4/mcm", "share_of_atoms": 0.6, "formation_energy_eV_per_atom": -1.546, "structure_is_by_analogy": true}, {"formula": "KHF2", "space_group": "I4/mcm", "share_of_atoms": 0.4, "formation_energy_eV_per_atom": -2.428, "structure_is_from": "the Materials Project"}], "energy_above_that_mixture_meV_per_atom": 25}, "notes_on_the_results": {"notes": ["The crystal's relaxation moved far from the starting structure.", "No moments survive from a start with parallel spins.", "The band gap is indirect, from the zone-boundary point k = (0, 0, 0.5) to the zone-boundary point k = (0.5, 0, −0.5). The least direct gap lies at the zone-boundary point k = (0, 0, 0.5). Here k is in the reciprocal axes of the conventional cell."]}, "run_times": {"relaxation_and_ground_state": ["The learned potential PET-MAD, first guess at the structure, which DFT may not use (10 atoms): 9 s on 4 vCPUs (Intel Xeon).", "r²SCAN single point (10 atoms, 72 k-points, spin-polarised): 20 s on 4 vCPUs (Intel Xeon).", "r²SCAN single point (10 atoms, 245 k-points): 10 s on 16 vCPUs (Intel Xeon).", "r²SCAN relaxation, 2 runs (10 atoms): 8 s (80 k-points, 2 steps) and 13 s (72 k-points, 10 steps) on 16 vCPUs (Intel Xeon).", "r²SCAN single point with band energies (10 atoms, 80 k-points, bands at 230 k-points): 12 s on 16 vCPUs (Intel Xeon).", "r²SCAN single point with band energies, 2 runs (10 atoms, 80 k-points, bands at 45 k-points): 17 to 20 s each on 4 vCPUs (Intel Xeon).", "Together these used 16 vCPU-minutes."]}}